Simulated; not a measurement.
{"formula": "Mg2InN", "space_group": "R-3m", "property": "Bader charges", "method": {"name": "r²SCAN, with Bader's analysis of the density", "program": "our DFT code", "known_error": "In our tests on over 100 crystals, our DFT code's and VASP's mean charges of an element differed by 0.01 e in the median, and by about 0.3 e at most, in perchlorates, where our DFT code's match a calculation with all the electrons."}, "notes": ["A Bader charge is not an oxidation state: in a salt it's usually smaller, and in an alloy it also counts how the atoms share the space.", "Our own script averages the atoms' charges, and gives any maximum of the density on a bond between two like atoms of a non-metal or metalloid to those atoms.", "Electrons between the atoms, as in an electride, count as an atom's unless the density has a maximum there."], "structure": {"cell": {"a": 3.216, "c": 22.717}, "sites": [["Mg", "6c", 0, 0, 0.2117], ["In", "3a", 0, 0, 0], ["N", "3b", 0, 0, 0.5]], "relaxed_in": "r²SCAN", "starting_structure": "a calculated one from the Alexandria database"}, "values": {"mean_charges_e": {"Mg": 1.64, "In": -0.77, "N": -2.51}, "mean_basin_volumes_Å3": {"Mg": 6.0, "In": 34.8, "N": 21.1}}, "ground_state": {"method": "r²SCAN", "program": "our DFT code", "energy_above_hull_meV_per_atom": 46, "magnetic_order": "none"}, "run_times": {"this_property": ["Our DFT code, r²SCAN single point with Bader charges (4 atoms, 3,267 k-points): 16 s on 4 vCPUs (AMD EPYC)."]}}